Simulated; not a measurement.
{"formula": "CuMnP2S6", "space_group": "C2", "property": "phonon spectrum", "method": {"name": "harmonic phonons by finite displacements in r²SCAN+rVV10", "program": "The DFT code for the forces and phonopy 4.13 for the interpolation, with our own scripts for the force constants and sums", "known_error": "In our tests of r²SCAN on magnetic insulators, mostly with a U, the highest optical frequency at Γ, without any longitudinal shift, was typically 1% from the measured one and at worst 35% (17 crystals), and the entropy, which lacks the spins' part, up to 22% too low (4)."}, "notes": ["The force constants are from frozen waves at 8 distinct wavevectors, on a superlattice that is at least 11 Å across. The softest waves were calculated again with more k-points.", "Its magnetic state has less symmetry than its space group, as has any distortion that comes with it, which can split modes, and where it makes two kinds of one named point, the softer is listed.", "The band gap in r²SCAN+rVV10 is too small for Born charges, so the LO–TO splitting is left out near Γ, and the top of each band of modes may be too low. So may the highest frequency, and any gap between the bands may be too wide or not be real.", "The sums over the modes are given whether or not the crystal survives to each temperature, and leave out anharmonicity, thermal expansion and the spins' part.", "An instability between the calculated wavevectors could be missed, as could a weak one to a uniform strain.", "The Debye temperature is that of a Debye spectrum with the same mean frequency, and can lie far from the usual one, which rests on the sound waves.", "Wavevectors q are in the reciprocal axes of the conventional cell. After ≡ comes the shortest equivalent one.", "The remaining notes are on the crystal's structure and ground state.", "r²SCAN+rVV10 can choose the wrong magnetic order, or give one to a crystal that really has none."], "caution": "Some of these results are doubtful; see the notes after them.", "values": {"has_imaginary_modes": null, "highest_frequency_cm-1": 604, "optical_frequencies_at_gamma_cm-1": [36, 76, 96, 111, 134, 137, 160, 162, 177, 180, 188, 191, 229, 232, 236, 242, 260, 275, 278, 293, 379, 441, 544, 547, 562, 584, 590], "frequencies_at_zone_boundary_cm-1": {"q = (1, 0, 0) ≡ (0, 1, 0)": [10, 66, 80, 94, 98, 100, 117, 126, 149, 150, 153, 172, 185, 191, 201, 223, 229, 235, 252, 260, 263, 272, 276, 376, 441, 545, 559, 565, 584, 604], "q = (1, 0, 1/2) ≡ (0, 1, 1/2)": [20, 70, 82, 95, 97, 103, 118, 131, 145, 150, 152, 174, 187, 189, 194, 222, 230, 232, 256, 260, 266, 267, 278, 377, 441, 545, 557, 565, 589, 600], "q = (0, 0, 1/2)": [25, 26, 40, 57, 82, 94, 110, 135, 137, 156, 160, 176, 180, 186, 188, 228, 232, 236, 239, 257, 276, 278, 299, 379, 442, 541, 548, 562, 584, 591], "q = (1/2, 1/2, 1/2)": [31, 67, 70, 92, 102, 111, 121, 126, 143, 147, 162, 164, 186, 194, 198, 220, 231, 235, 239, 256, 264, 280, 288, 377, 440, 544, 551, 569, 586, 602], "q = (1/2, 1/2, 0)": [32, 65, 73, 92, 103, 110, 122, 128, 144, 148, 160, 165, 183, 197, 198, 220, 231, 236, 238, 254, 264, 283, 285, 375, 440, 543, 554, 566, 590, 599]}, "dispersion_cm-1": {"(ζ, 0, 0)": {"ζ = 0": [0, 0, 0, 36, 76, 96, 111, 134, 137, 160, 162, 177, 180, 188, 191, 229, 232, 236, 242, 260, 275, 278, 293, 379, 441, 544, 547, 562, 584, 590], "ζ = 1/2*": [34, 61, 75, 79, 102, 111, 121, 134, 141, 153, 161, 167, 182, 186, 202, 221, 225, 234, 243, 258, 269, 281, 288, 373, 440, 542, 556, 564, 591, 598], "ζ = 1": [10, 66, 80, 94, 98, 100, 117, 126, 149, 150, 153, 172, 185, 191, 201, 223, 229, 235, 252, 260, 263, 272, 276, 376, 441, 545, 559, 565, 584, 604]}, "(0, ζ, 0)": {"ζ = 0": [0, 0, 0, 36, 76, 96, 111, 134, 137, 160, 162, 177, 180, 188, 191, 229, 232, 236, 242, 260, 275, 278, 293, 379, 441, 544, 547, 562, 584, 590], "ζ = 1/2": [19, 37, 59, 88, 93, 105, 111, 123, 131, 163, 166, 172, 174, 197, 199, 220, 225, 238, 249, 260, 266, 277, 284, 377, 441, 534, 552, 565, 585, 598], "ζ = 1": [10, 66, 80, 94, 98, 100, 117, 126, 149, 150, 153, 172, 185, 191, 201, 223, 229, 235, 252, 260, 263, 272, 276, 376, 441, 545, 559, 565, 584, 604]}, "(0, 0, ζ)": {"ζ = 0": [0, 0, 0, 36, 76, 96, 111, 134, 137, 160, 162, 177, 180, 188, 191, 229, 232, 236, 242, 260, 275, 278, 293, 379, 441, 544, 547, 562, 584, 590], "ζ = 1/4*": [18, 18, 35, 43, 79, 95, 111, 135, 137, 158, 161, 176, 180, 186, 190, 228, 234, 237, 238, 259, 276, 277, 296, 379, 442, 543, 547, 562, 584, 591], "ζ = 1/2": [25, 26, 40, 57, 82, 94, 110, 135, 137, 156, 160, 176, 180, 186, 188, 228, 232, 236, 239, 257, 276, 278, 299, 379, 442, 541, 548, 562, 584, 591]}}, "density_of_states": {"bin_width_cm-1": 40, "percent_of_modes": [4, 7, 11, 12, 15, 11, 13, 4, 0, 3, 0, 3, 0, 7, 9, 1]}, "mean_frequency_cm-1": 252, "mean_frequency_by_element_cm-1": {"Cu": 92, "Mn": 148, "P": 405, "S": 245}, "debye_temperature_of_the_mean_frequency_K": 483, "widest_gap_cm-1": 98, "branch_groups": [{"branches": 15, "range_cm-1": [0, 204], "kinetic_energy_percent": {"S": 56, "Cu": 19, "Mn": 16}}, {"branches": 8, "range_cm-1": [215, 299], "kinetic_energy_percent": {"S": 79, "P": 12}}, {"branches": 1, "range_cm-1": [373, 379], "kinetic_energy_percent": {"S": 82, "P": 18}}, {"branches": 1, "range_cm-1": [440, 443], "kinetic_energy_percent": {"S": 76, "P": 24}}, {"branches": 3, "range_cm-1": [541, 569], "kinetic_energy_percent": {"P": 67, "S": 33}}, {"branches": 2, "range_cm-1": [584, 604], "kinetic_energy_percent": {"P": 62, "S": 38}}], "zero_point_energy_meV_per_atom": 46.8, "vibrational_free_energy_meV_per_atom": {"50 K": 46, "100 K": 43, "200 K": 27, "298 K": 3, "600 K": -113, "1000 K": -324}, "vibrational_entropy_J_per_K_mol_atoms": {"50 K": 3.4, "100 K": 9.4, "200 K": 20.1, "298 K": 28.2, "600 K": 44.2, "1000 K": 56.6}, "isochoric_heat_capacity_J_per_K_mol_atoms": {"50 K": 5.5, "100 K": 12.1, "200 K": 18.7, "298 K": 21.4, "600 K": 23.9, "1000 K": 24.6}, "isochoric_specific_heat_at_298_K_J_per_g_K": 0.575, "mean_on_site_force_constant_N_per_m": {"Cu": 46, "Mn": 88, "P": 367, "S": 149}, "rms_displacement_along_one_axis_at_298_K_Å": null, "rms_displacement_along_one_axis_at_0_K_Å": null, "rms_displacement_by_axis_at_298_K_Å": null}, "structure": {"cell": {"a": 6.034, "b": 10.13, "c": 6.846, "beta": 109.54}, "sites": [["Cu", "2a", 0, 0, 0], ["Mn", "2a", 0, 0.6558, 0], ["P", "4c", 0.0536, 0.3279, 0.1695], ["S", "4c", 0.245, 0.4925, 0.2601], ["S", "4c", 0.2449, 0.8306, 0.2328], ["S", "4c", 0.2386, 0.1573, 0.2466]], "relaxed_in": "r²SCAN+rVV10", "starting_structure": "a calculated one, made by putting other elements into a structure from the Materials Project or the Crystallography Open Database and relaxing it with the learned potential PET-OMat"}, "ground_state": {"method": "r²SCAN+rVV10", "program": "dft", "energy_above_hull_meV_per_atom": 25, "magnetic_order": "antiferromagnetic"}, "notes_on_the_results": {"notes": ["With so small a gap the electrons are smeared by 0.15 eV, as a metal's are, which can put some of them across it.", "No mode is imaginary at the wavevectors that were calculated. Between them the interpolation dips to 20i cm⁻¹ in a few modes, which is probably its own error. Calculated directly at q = (0, 1/2, 0), where it gave 19i, the lowest mode is 19 cm⁻¹.", "The mode of 10 cm⁻¹ at the zone-boundary point q = (1, 0, 0) ≡ (0, 1, 0) is within the calculation's noise of zero, and so might be imaginary.", "The zone's boundary is listed only where a wave doubles the cell. The softest mode there has 84% of its kinetic energy on Cu and 12% on S. Cu moves furthest.", "The displacements are unsettled and may be far off, and the sums at 50 to 200 K are less sure than the rest, since they rest on the longest waves, which the interpolation makes too soft.", "The forces are those of its calculated antiferromagnetic order at 0 K.", "The dispersion's lines are in the reciprocal axes of the conventional cell, and run from Γ up to the wave that doubles the primitive cell. A point with * is interpolated, which is least sure for the lowest branches, and can make a real mode imaginary. The moments make some equivalent directions unlike. Each line is only one of those, and its indices don't say which. Here the interpolation may well make the lowest modes too soft. Without the LO–TO splitting, its longitudinal modes may be too low at ζ = 0, and any interpolated point is less sure.", "The remaining notes are on the crystal's structure and ground state.", "Calculated moments can open a gap as narrow as this crystal's in one that is really a metal, as r²SCAN's do in TaSe₂, though a real gap may also be wider."]}, "run_times": {"this_property": ["r²SCAN+rVV10 single point, 405 runs (spin-polarised): from 40 s (20 atoms, 192 k-points) to 7.6 min (80 atoms, 48 k-points) on 16 vCPUs (AMD EPYC), summing to 20 h.", "phonopy, phonon spectrum and thermal properties from given force constants (10 atoms): 2 s on 4 vCPUs (AMD EPYC).", "phonopy, phonon density of states from given force constants (10 atoms): 2 s on 4 vCPUs (AMD EPYC).", "phonopy, phonon dispersion from given force constants (10 atoms): 1 s on 4 vCPUs (AMD EPYC).", "Together these used 316 vCPU-hours."]}}